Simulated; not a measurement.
{"formula": "C5H4MnN2O5", "space_group": "P2_1", "property": "magnetic ground state among collinear orders", "method": {"name": "r²SCAN+rVV10", "program": "dft", "known_error": "On insulators without a U in our tests, it told rightly whether a magnet has a net moment or is an antiferromagnet in 124 of 135, missed measured ordered moments by 0.4 μB on average, and gave an order to 9 of 22 that really have none. Its competing phases and elements may have used one too. Put on one zero, their energies agreed within 0.13 meV per atom in nine of ten, but about one magnetic run in fifty ended in another state."}, "notes": ["The moments are spins alone, and a site's is that within a sphere whose radius is about 0.4 of its atom's shortest bond.", "Without a U, the gap in r²SCAN+rVV10 of a compound with moments on an open d shell can be several times too narrow."], "caution": "Some of these results are doubtful; see the notes after them.", "structure": {"cell": {"a": 7.035, "b": 7.152, "c": 7.728, "beta": 117.66}, "sites": [["Mn", "2a", 0.2183, -0.002, 0.3438], ["C", "2a", 0.0667, 0.3241, 0.044], ["C", "2a", 0.1184, 0.7422, 0.6193], ["C", "2a", 0.147, 0.8213, 0.9644], ["C", "2a", 0.2211, 0.7885, 0.8292], ["C", "2a", 0.4916, 0.8503, 0.1183], ["O", "2a", 0.0657, 0.1718, 0.4623], ["O", "2a", 0.0778, 0.3928, 0.8994], ["O", "2a", 0.2295, 0.2571, 0.1918], ["O", "2a", 0.231, 0.7757, 0.5328], ["O", "2a", 0.4559, 0.5325, 0.4479], ["N", "2a", 0.3177, 0.8616, 0.1418], ["N", "2a", 0.4394, 0.8099, 0.9316], ["H", "2a", 0.3552, 0.6127, 0.4688], ["H", "2a", 0.3447, 0.3654, 0.7693], ["H", "2a", 0.3747, 0.4299, 0.3621], ["H", "2a", 0.4531, 0.2929, 0.1228]], "relaxed_in": "r²SCAN+rVV10", "starting_structure": "a measured one from the Crystallography Open Database"}, "values": {"magnetic_order": "antiferromagnetic", "kind_of_order_is_decided_in_this_method": true, "net_moment_μB_per_formula_unit": 0.0, "site_moments_μB": {"Mn": [4.15, -4.15]}, "list_of_orders": [{"order": "spins opposed in none of the Mn–Mn pairs at 5.05 Å, all at 5.92 Å, all at 5.94 Å and all at 7.04 Å", "energy_meV_per_magnetic_atom": -6.9}, {"order": "the ground state's order (spins opposed in all of the Mn–Mn pairs at 5.05 Å, all at 5.92 Å, all at 5.94 Å and none at 7.04 Å)", "energy_meV_per_magnetic_atom": -6.8}, {"order": "spins opposed in none of the Mn–Mn pairs at 5.05 Å, all at 5.92 Å, none at 5.94 Å and all at 7.04 Å", "energy_meV_per_magnetic_atom": -3.9}, {"order": "spins opposed in all of the Mn–Mn pairs at 5.05 Å, all at 5.92 Å, none at 5.94 Å and none at 7.04 Å", "energy_meV_per_magnetic_atom": -3.8}, {"order": "parallel spins", "energy_meV_per_magnetic_atom": 0}]}, "ground_state": {"method": "r²SCAN+rVV10", "program": "dft", "energy_above_hull_meV_per_atom": 126}, "notes_on_the_results": {"notes": ["By their coarse meshes of k-points, the list's energies can be several meV off.", "Spins are opposed in all of the Mn–Mn pairs at 5.04 Å and in all at 5.91 Å. The spins form alternating (010) layers, 3.6 Å apart.", "This is the lowest state found from ten collinear starts. The list's distances and energies, per Mn, are from rougher runs with fewer k-points, on the structure relaxed from parallel spins. With the two compared states relaxed and with the full k-points, this state lies 6.8 meV per Mn below parallel spins. The order that is lowest in the list has no final run to set against this one, so the pattern of the opposed spins is in doubt. The list leaves out further states, from −3.6 up."]}}